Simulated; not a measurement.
{"formula": "Tl3SmHo2S6", "space_group": "C2/m", "property": "effective masses", "method": {"name": "r²SCAN+rVV10 without spin–orbit coupling or phonons, as the bare bands' conductivity masses, averaged over each edge's carriers at 300 K", "program": "Our DFT code and BoltzTraP2 26.3.1", "known_error": "We have no test with 4f electrons in the core, and in our tests against HSE06 with spin–orbit coupling, r²SCAN's mean masses were 8% off for the electrons of 12 semiconductors and 13% off for the holes of nine, which were mostly too light."}, "notes": ["A carrier's mass is the harmonic mean over directions.", "The distance to the next band is the least at one k-point, among the states within 0.1 eV of the edge.", "Spin–orbit coupling on its heavy atoms can change the masses markedly.", "Real 4f levels, which are left out, can lie within the gap, and then take the place of a band edge.", "Coordinates of k are in the reciprocal axes of the conventional cell.", "The remaining notes are on the crystal's structure and ground state.", "Sm and Ho are calculated as trivalent, with their 4f electrons held in the core, so those moments and levels are left out. Their PAW files are pslibrary's, regenerated with an added f projector that was set by agreement with VASP.", "Sm's empty 4f level may really lie below the conduction band, and narrow the gap.", "The gap in r²SCAN+rVV10 is typically 20 to 30% too narrow, by our tests.", "With spin–orbit coupling a gap in r²SCAN+rVV10 is usually too narrow, so it needn't be nearer the real one than the gap without.", "The ground state's values with spin–orbit coupling are our DFT code's without it, plus the changes that VASP finds in r²SCAN, since our DFT code can't add it with our PAW files that hold 4f electrons in the core."], "caution": "The crystal's structure or ground state is in some doubt; see the notes after the results.", "values": {"electron_mass_mₑ": 1.1, "electron_masses_by_direction_mₑ": {"normal to the ab plane": 0.84, "along b": 1.2, "along a": 1.2}, "electron_density_of_states_mass_mₑ": 2.8, "effective_density_of_conduction_states_at_300_K_per_cm3": 1.2e+20, "conduction_bottom_at": "zone-boundary point k = (0, 1, 0)", "distance_to_the_next_conduction_band_eV": 0.02, "hole_mass_mₑ": 0.36, "hole_masses_by_direction_mₑ": {"normal to the ab plane": 0.2, "along a": 0.59, "along b": 0.59}, "hole_density_of_states_mass_mₑ": 0.4, "effective_density_of_valence_states_at_300_K_per_cm3": 6.3e+18, "valence_top_at": "zone-boundary point k = (0, 0, 0.5)", "distance_to_the_next_valence_band_eV": 1.04}, "structure": {"cell": {"a": 6.935, "b": 12.009, "c": 7.804, "beta": 107.22}, "sites": [["Tl", "2a", 0, 0, 0], ["Tl", "4g", 0, 0.3346, 0], ["Sm", "2d", 0, 0.5, 0.5], ["Ho", "4h", 0, 0.1667, 0.5], ["S", "4i", 0.2261, 0, 0.6996], ["S", "8j", 0.2374, 0.3297, 0.7013]], "relaxed_in": "r²SCAN+rVV10", "starting_structure": "a calculated one from the Alexandria database"}, "ground_state": {"method": "r²SCAN+rVV10", "program": "our DFT code", "energy_above_hull_meV_per_atom": 2, "magnetic_order_without_4f_moments": "none"}, "notes_on_the_results": {"notes": ["The remaining notes are on the crystal's structure and ground state.", "The ground state's band edges weren't searched for again with spin–orbit coupling, so its gap with that may be too wide."]}, "run_times": {"this_property": ["Our DFT code, r²SCAN+rVV10 single point with band energies, 6 runs (12 atoms, 30 k-points): from 12 s (bands at 122 k-points) to 29 s (bands at 320 k-points) on 16 vCPUs (Intel Xeon), summing to 2.1 min.", "Our DFT code, r²SCAN+rVV10 single point with band energies (12 atoms, 30 k-points, bands at 1 k-point): 11 s on 4 vCPUs (Intel Xeon).", "BoltzTraP2, band interpolation and Boltzmann transport (12 atoms, 4 bands, 686 irreducible k-points): 32 s on 4 vCPUs (AMD EPYC).", "Together these used 36 vCPU-minutes."]}}